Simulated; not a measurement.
{"formula": "CaAl2Br8", "space_group": "C2/c", "property": "electric field gradients and quadrupole couplings", "method": {"name": "r²SCAN+rVV10", "program": "dft", "known_error": "In our tests on 74 crystals, 83 quadrupole couplings of various elements lay typically 10% from the measured ones, and within 25% four times in five, though small ones can be far off."}, "notes": ["The gradients are for atoms at rest. Vzz is the tensor's principal value of largest size. A coupling is the size of eQVzz/h, for the isotope's tabulated quadrupole moment Q (Stone, IAEA, INDC(NDS)-0833, 2021). A site's number counts its element's sites in the structure's order.", "The remaining notes are on the crystal's structure and ground state.", "The gap of a halide in r²SCAN+rVV10 is typically 25 to 35% too narrow, by our tests."], "caution": "The crystal's structure or ground state is in some doubt; see the notes after the results.", "structure": {"cell": {"a": 18.543, "b": 8.13, "c": 12.748, "beta": 132.35}, "sites": [["Ca", "4e", 0, -0.0253, 0.25], ["Al", "8f", 0.0923, 0.266, 0.5336], ["Br", "8f", 0.0691, 0.2354, 0.1793], ["Br", "8f", 0.0986, 0.2743, 0.723], ["Br", "8f", 0.1641, 0.4956, 0.5403], ["Br", "8f", 0.1694, 0.029, 0.5464]], "relaxed_in": "r²SCAN+rVV10", "starting_structure": "a calculated one from the Alexandria database"}, "values": {"sites": {"Ca": {"Vzz_1e21_V_per_m2": -0.27, "asymmetry": 0.72, "isotope": "43Ca", "quadrupole_coupling_size_MHz": 0.269, "highest_NQR_line_MHz": 0.054}, "Al": {"Vzz_1e21_V_per_m2": -1.39, "asymmetry": 0.13, "isotope": "27Al", "quadrupole_coupling_size_MHz": 4.93, "highest_NQR_line_MHz": 1.47}, "Br1": {"Vzz_1e21_V_per_m2": 24.7, "asymmetry": 0.5, "Vzz_axis": "towards a neighbouring Al", "isotope": "79Br", "quadrupole_coupling_size_MHz": 184, "highest_NQR_line_MHz": 96.0}, "Br2": {"Vzz_1e21_V_per_m2": 27.2, "asymmetry": 0.31, "Vzz_axis": "along c (towards a neighbouring Al)", "isotope": "79Br", "quadrupole_coupling_size_MHz": 203, "highest_NQR_line_MHz": 103}, "Br3": {"Vzz_1e21_V_per_m2": 31.1, "asymmetry": 0.07, "Vzz_axis": "towards a neighbouring Al", "isotope": "79Br", "quadrupole_coupling_size_MHz": 232, "highest_NQR_line_MHz": 116}, "Br4": {"Vzz_1e21_V_per_m2": 24.5, "asymmetry": 0.53, "Vzz_axis": "towards a neighbouring Al", "isotope": "79Br", "quadrupole_coupling_size_MHz": 183, "highest_NQR_line_MHz": 95.6}}}, "ground_state": {"method": "r²SCAN+rVV10", "program": "dft", "energy_above_hull_meV_per_atom": 0, "magnetic_order": "none"}, "notes_on_the_results": {"notes": ["By Löwdin's projections, Br1's p orbital along the axis of Vzz holds 1.63 electrons, and the two across it 1.86 each on average; Br2's p orbital along the axis of Vzz holds 1.63 electrons, and the two across it 1.88 each on average; Br3's p orbital along the axis of Vzz holds 1.62 electrons, and the two across it 1.90 each on average. These counts move charge from anions to cations, so they compare only between sites with like neighbours, and to about 0.03 electron. In our tests such counts followed large changes of a gradient, but not always those of about 10%.", "The remaining notes are on the crystal's structure and ground state.", "The crystal's relaxation moved far from the starting structure."]}, "run_times": {"this_property": ["r²SCAN+rVV10 single point with electric field gradients (22 atoms, 60 k-points): 24 s on 16 vCPUs (Intel Xeon).", "r²SCAN+rVV10 single point (22 atoms, 60 k-points): 24 s on 16 vCPUs (Intel Xeon).", "Together these used 13 vCPU-minutes."]}}